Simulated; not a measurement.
{"material": "amorphous TeO₂", "defect": "interstitial O", "method": "These results are calculated by density functional theory, in the hybrid HSE06 unless a key names another functional. The film is modelled by 6 periodic cells, with no surface, which were chosen from 8 for a low energy and a wide gap. First the learned potential PET-MAD-S 1.6 quenched them from the melt at about 50 K/ps, with springs to keep hot anions from pairing. r²SCAN then aged each by keeping whichever of over 100 local disturbances lowered it, and r²SCAN+rVV10 relaxed it to zero stress. Plain r²SCAN then relaxed its atoms once more. Each site is a random hollow of a cell. The film only relaxes about the defect, and isn't melted or annealed with it. The search can move the defect by a bond or more, and to another place at each charge. Our plane-wave PAW DFT code relaxed each charge at fixed volume and spin, first in r²SCAN (500 eV) from distorted starts and from the neighbouring charges' structures, and then in HSE06 (450 eV) from the best of those, at Γ. Spin–orbit coupling and zero-point motion are left out. Charged cells have Kumagai and Oba's correction, and vertical levels that of Gake et al., both in our own code, with the film's dielectric constants from perturbation theory in r²SCAN, at Γ in one to three of its cells.", "known_error": "In our tests, mostly on vacancies, H and main-group guests in oxides and nitrides, a site's thermodynamic level in HSE06 moved by 0.05 eV in VASP at the same structures (root mean square), by 0.2 in a cell four times as large, and by 0.2 with 60% more starts, which moved a mean of six sites by 0.1. Most hardly moved, and a few by 1 eV or more. Those starts moved HSE06's vertical levels by 0.4 eV, and formation energies in both HSE06 and r²SCAN by 0.2, apart from two sites in Si₃N₄. Where we compared them, HSE06's gaps of such cells lay from about 1.5 eV under measured ones (SiO₂ and AlN) to about 1 over (Nb₂O₅), so whether a level near an edge is in a real film's gap isn't settled.", "check_against_measurements": "In HSE06, eleven vertical levels in amorphous oxides were 0.9 eV from measured absorption, photoemission and detrapping energies (root mean square), which misses our bar of 0.6, though an absorption also has the attraction that these leave out. The error in a change was 1.2 eV, against 2.1 for predicting none. HSE06's thermodynamic levels in two silicate glasses failed against redox potentials in melts: under 80% of pairs were in order, and changes were worse than predicting none. A melt compensates each charge and these cells don't, and the errors follow the defect's charge, by about 1 eV for each unit.", "definitions": "A level is the Fermi level at which two relaxed charges are equal in energy, whatever barrier lies between them. A vertical level keeps the atoms of its first charge, and has no attraction between electron and hole. Each method's edges are its own highest filled and lowest empty levels of the same cell with nothing added. They can be tail states, and they and the film's own traps can lie on the miscoordinated atoms that a fast quench leaves. U is the level at which a charge gains an electron less that at which it loses one. It is given only at sites where every carrier is on or beside the defect, so its mean needn't be the difference of the mean levels. A carrier counts as spread if under about half of it lies in a sphere of 15 atoms' volume. So small a cell can't hold a shallow, hydrogen-like state. A state with no unpaired electron is spin-restricted. Each method has its own state of each charge, which is the lowest that it found, except that one with a spread carrier has to be 0.7 eV lower to count, and one with a carrier trapped elsewhere 0.5 eV. Charges that weren't tried can be lower, as the film itself can trap further carriers. A bond is any contact within 0.45 Å of the covalent radii's sum that no third atom bridges at over 80°. Formation energies have the Fermi level at the method's own valence edge, and exchange atoms with O₂ molecules. They leave out what the glass itself gained, where undoing the defect shows a gain. An atom's spin or share is that in its Voronoi cell.", "charges_tried": ["+1", "0", "−1", "−2"], "site": "5 of 6", "place_angstrom": [5.41, 7.26, 9.99], "the_host_cells_atoms_by_number_of_bonds_in_r2scan": {"O": {"1": 1, "2": 65, "3": 2}, "Te": {"3": 4, "4": 25, "5": 5}}, "structure_before_relaxing_made_from_the_r2scan_host": {"lattice_angstrom": [[12.574, 0.032, -0.291], [0.032, 11.665, -0.038], [-0.258, -0.028, 11.181]], "positions_angstrom": {"O1": [0.52, 10.68, 10.92], "O2": [9.91, 9.44, 11.04], "O3": [12.0, 6.35, 7.0], "O4": [8.89, 9.52, 8.34], "O5": [4.93, 3.18, 3.25], "O6": [6.46, -0.12, 7.55], "O7": [4.6, 9.56, 8.52], "O8": [0.68, 1.21, 1.85], "O9": [9.01, 0.64, 2.84], "O10": [11.09, 11.69, 1.12], "O11": [9.61, 11.72, 9.86], "O12": [6.36, 7.55, 6.19], "O13": [-0.22, 10.76, 5.29], "O14": [4.66, 12.08, 9.46], "O15": [1.42, 6.63, 9.07], "O16": [10.98, 7.54, 3.97], "O17": [11.36, 1.47, 5.53], "O18": [5.61, 6.87, 1.09], "O19": [7.03, 4.69, 2.58], "O20": [1.68, 0.6, 4.21], "O21": [7.21, 0.38, 4.92], "O22": [8.12, 9.42, 5.86], "O23": [4.59, 0.65, 3.87], "O24": [3.28, 0.11, 6.55], "O25": [2.53, 8.53, 4.22], "O26": [6.28, 4.88, 5.24], "O27": [0.02, 3.37, 7.54], "O28": [4.79, 9.3, 2.68], "O29": [5.61, 9.98, 0.07], "O30": [5.69, 5.47, 7.79], "O31": [7.09, 2.93, 7.93], "O32": [1.32, 0.84, 9.11], "O33": [3.72, 7.37, 7.41], "O34": [8.34, 7.42, 3.87], "O35": [7.58, 5.13, 9.59], "O36": [7.89, 8.66, 1.48], "O37": [6.65, 11.11, 2.4], "O38": [5.49, 1.29, 0.87], "O39": [0.52, 7.61, 2.52], "O40": [2.51, 8.98, 1.06], "O41": [3.1, 2.18, 10.62], "O42": [5.11, 4.01, 11.7], "O43": [0.84, 6.34, 4.96], "O44": [9.68, 4.63, 2.77], "O45": [0.65, 10.22, 2.67], "O46": [10.0, 9.7, 2.61], "O47": [5.34, 10.16, 5.55], "O48": [10.81, 9.16, 6.41], "O49": [1.93, 9.74, 8.71], "O50": [10.05, 4.81, 7.82], "O51": [2.04, 5.76, 11.63], "O52": [7.14, 1.06, 10.08], "O53": [2.51, 4.11, 2.59], "O54": [10.71, 2.78, 1.19], "O55": [10.77, 4.08, 5.16], "O56": [1.33, 8.16, 6.81], "O57": [4.98, 7.26, 4.18], "O58": [8.3, 6.22, 0.66], "O59": [10.3, 7.45, 8.75], "O60": [10.53, 5.27, -0.52], "O61": [3.19, 4.52, 9.29], "O62": [9.31, 2.81, 9.74], "O63": [8.18, 2.91, 4.42], "O64": [10.93, 11.56, 7.61], "O65": [2.87, 2.57, 7.71], "O66": [3.0, 2.61, 5.1], "O67": [12.52, 3.76, 3.04], "O68": [0.62, 3.38, 0.46], "Te69": [6.67, 8.85, 4.73], "Te70": [9.38, 10.82, 1.13], "Te71": [9.65, 7.74, 2.56], "Te72": [0.66, 9.06, 1.11], "Te73": [5.09, 2.16, 10.44], "Te74": [8.06, 4.77, 4.2], "Te75": [10.74, 3.15, 3.32], "Te76": [2.0, 1.42, 6.29], "Te77": [3.09, 9.16, 7.18], "Te78": [2.12, -0.57, 10.08], "Te79": [0.92, 4.69, 1.84], "Te80": [2.96, 6.22, 10.08], "Te81": [5.95, 10.69, 9.18], "Te82": [5.45, 0.39, 5.89], "Te83": [9.3, 8.22, 6.93], "Te84": [7.28, 1.23, 3.2], "Te85": [7.06, 7.59, 0.18], "Te86": [10.67, 11.23, 5.78], "Te87": [1.27, 6.26, 6.94], "Te88": [11.96, 1.75, 0.25], "Te89": [10.88, 2.98, 6.72], "Te90": [5.0, 6.13, 6.02], "Te91": [8.67, 4.44, 11.09], "Te92": [3.6, 7.85, 2.86], "Te93": [8.45, 1.45, 8.8], "Te94": [0.02, 11.86, 3.44], "Te95": [11.26, 5.83, 8.82], "Te96": [3.37, 2.03, 3.28], "Te97": [0.31, 8.09, 4.4], "Te98": [7.46, 4.74, 7.73], "Te99": [5.14, 4.82, 2.17], "Te100": [10.5, 10.14, 9.27], "Te101": [1.91, 2.93, 9.31], "Te102": [4.96, 10.93, 1.55], "O103": [5.41, 7.26, 9.99]}}, "gap_in_hse06_ev": 3.88, "gap_in_r2scan_ev": 3.06, "levels": [{"charges": "+1/0", "above_valence_edge_in_hse06_ev": 0.39, "below_conduction_edge_in_hse06_ev": 3.48, "above_valence_edge_in_r2scan_ev": 0.03, "notes_on_hse06": ["Here a carrier lies mainly on the film's atoms beyond the defect's first neighbours at charge +1, in a trap that the film has anyway or that the defect made, or the defect has moved."]}, {"charges": "0/−1", "above_valence_edge_in_hse06_ev": 2.09, "below_conduction_edge_in_hse06_ev": 1.79, "above_valence_edge_in_r2scan_ev": 1.46}, {"charges": "−1/−2", "above_valence_edge_in_hse06_ev": 1.08, "below_conduction_edge_in_hse06_ev": 2.8, "above_valence_edge_in_r2scan_ev": 0.64}, {"charges": "0/−2", "above_valence_edge_in_hse06_ev": 1.58, "below_conduction_edge_in_hse06_ev": 2.29, "above_valence_edge_in_r2scan_ev": 1.05}], "vertical_levels": [{"from_charge": "+1", "to_charge": "0", "above_valence_edge_in_hse06_ev": 2.31, "below_conduction_edge_in_hse06_ev": 1.57}, {"from_charge": "−1", "to_charge": "0", "above_valence_edge_in_hse06_ev": -0.09, "below_conduction_edge_in_hse06_ev": 3.97, "notes_on_hse06": ["Here it lies within the valence band."]}, {"from_charge": "−1", "to_charge": "−2", "above_valence_edge_in_hse06_ev": 2.49, "below_conduction_edge_in_hse06_ev": 1.39}, {"from_charge": "−2", "to_charge": "−1", "above_valence_edge_in_hse06_ev": 0.09, "below_conduction_edge_in_hse06_ev": 3.79}], "u_by_charge_in_hse06_ev": {"−1": -1.01}, "states_in_hse06": [{"charge": "+1", "unpaired_electrons": 1, "carriers": "some trapped elsewhere in the film", "lowest_of_the_charges_tried_at_fermi_levels": "below 0.39 eV", "formation_energy_in_hse06_ev": -0.11, "formation_energy_in_r2scan_ev": 0.06, "correction_included_in_hse06_ev": 0.04, "bonds_of_the_added_O": "Te at 1.93, Te at 2.14 Å", "O_atoms_that_moved_over_1.2_angstrom_and_may_have_moved_the_defect": 1, "atoms_with_most_spin": [{"atom": "Te83", "spin": 0.3, "from_the_added_atom_angstrom": 1.9, "bonds": "O at 1.92, O at 1.93, O at 1.97, O at 1.98, O at 2.12 Å"}, {"atom": "O103", "spin": 0.3}, {"atom": "O48", "spin": 0.16, "from_the_added_atom_angstrom": 3.9, "bonds": "Te at 1.97, Te at 1.98 Å"}, {"atom": "O22", "spin": 0.1, "from_the_added_atom_angstrom": 3.1, "bonds": "Te at 1.98, Te at 1.98 Å"}], "trapped_pairs": [{"what": "two holes, on a Te that five or six short bonds show to be hexavalent", "mainly_on": [{"atom": "Te82", "from_the_added_atom_angstrom": 5.8, "bonds": "O at 1.83, O at 1.86, O at 1.88, O at 1.88, O at 1.92 Å"}]}], "other_minima": [{"uncorrected_energy_over_this_in_hse06_ev": -0.32, "unpaired_electrons": 1}], "unpaired_electrons_tried_in_either_method": [1, 3], "starts": {"HSE06": 2, "r²SCAN": 17}, "largest_force_ev_per_angstrom": 0.023, "relaxed_positions_of_atoms_that_moved_over_0.15_angstrom": {"O1": [0.52, 10.85, 11.04], "O3": [12.1, 5.78, 7.06], "O4": [8.97, 9.64, 8.43], "O5": [4.85, 3.13, 3.07], "O6": [6.13, 0.17, 7.3], "O7": [4.39, 9.77, 8.52], "O8": [0.57, 1.3, 2.0], "O12": [6.49, 7.29, 5.97], "O15": [1.4, 6.42, 9.12], "O20": [1.55, 0.74, 4.31], "O21": [7.04, 0.39, 4.94], "O22": [8.09, 9.19, 5.97], "O23": [4.63, 0.71, 4.04], "O24": [3.61, 0.25, 6.42], "O26": [6.05, 4.72, 5.01], "O27": [0.7, 3.18, 6.63], "O28": [4.79, 9.39, 2.48], "O29": [5.8, 10.14, -0.09], "O31": [7.52, 3.1, 7.79], "O33": [3.59, 7.43, 7.61], "O38": [5.7, 1.34, 0.77], "O41": [3.19, 2.29, 10.69], "O47": [5.27, 9.83, 5.49], "O49": [1.76, 9.73, 8.81], "O50": [9.87, 4.98, 8.0], "O51": [2.26, 5.5, 11.62], "O52": [7.11, 1.14, 9.81], "O53": [2.41, 3.95, 2.65], "O56": [1.16, 8.05, 6.92], "O57": [5.13, 7.3, 3.98], "O59": [10.62, 7.58, 8.69], "O61": [3.33, 4.51, 9.22], "O65": [3.05, 2.49, 7.75], "O67": [12.38, 3.96, 2.91], "Te69": [6.81, 8.59, 4.58], "Te77": [2.89, 9.11, 7.29], "Te81": [5.84, 10.82, 9.05], "Te82": [5.31, -0.01, 5.64], "Te83": [9.22, 8.17, 7.22], "Te86": [10.62, 11.04, 5.89], "Te89": [11.41, 3.02, 6.52], "Te90": [5.08, 5.99, 6.01], "Te93": [8.49, 1.69, 8.66], "Te96": [3.23, 2.18, 3.26], "Te98": [7.75, 5.09, 7.75], "Te100": [10.58, 10.28, 9.32], "Te101": [2.08, 2.94, 9.31], "Te102": [5.06, 11.03, 1.38], "O103": [7.95, 7.16, 8.25]}}, {"charge": "0", "unpaired_electrons": 0, "carriers": "on or beside the defect", "lowest_of_the_charges_tried_at_fermi_levels": "above 0.39 eV and below 1.58 eV", "formation_energy_in_hse06_ev": 0.28, "formation_energy_in_r2scan_ev": 0.08, "bonds_of_the_added_O": "Te at 1.79 Å", "O_atoms_that_moved_over_1.2_angstrom_and_may_have_moved_the_defect": 1, "other_minima": [{"uncorrected_energy_over_this_in_hse06_ev": 0.16, "unpaired_electrons": 0}, {"uncorrected_energy_over_this_in_hse06_ev": 0.33, "unpaired_electrons": 0}], "unpaired_electrons_tried_in_either_method": [0, 2], "starts": {"HSE06": 3, "r²SCAN": 26}, "largest_force_ev_per_angstrom": 0.036, "relaxed_positions_of_atoms_that_moved_over_0.15_angstrom": {"O4": [8.96, 9.7, 8.36], "O11": [9.72, 11.85, 9.88], "O18": [5.41, 7.04, 0.97], "O23": [4.52, 0.54, 3.8], "O29": [5.79, 9.73, 0.19], "O30": [5.64, 5.33, 7.72], "O31": [7.35, 3.03, 7.78], "O32": [1.42, 0.72, 9.04], "O35": [7.4, 5.03, 9.64], "O36": [7.95, 8.8, 1.45], "O50": [9.92, 4.92, 7.91], "O58": [8.07, 6.37, 0.64], "O59": [10.4, 7.61, 8.75], "O60": [10.37, 5.54, -0.5], "O62": [9.31, 2.92, 9.86], "Te83": [9.26, 8.29, 7.06], "Te85": [6.89, 7.85, 0.28], "Te91": [8.56, 4.65, 11.14], "Te93": [8.54, 1.6, 8.84], "Te98": [7.5, 4.88, 7.77], "O103": [6.82, 8.03, 9.7]}}, {"charge": "−1", "unpaired_electrons": 1, "carriers": "on or beside the defect", "formation_energy_in_hse06_ev": 2.37, "formation_energy_in_r2scan_ev": 1.54, "correction_included_in_hse06_ev": 0.02, "bonds_of_the_added_O": "Te at 1.91, Te at 2.16 Å", "O_atoms_that_moved_over_1.2_angstrom_and_may_have_moved_the_defect": 1, "atoms_with_most_spin": [{"atom": "O103", "spin": 0.3}, {"atom": "Te83", "spin": 0.29, "from_the_added_atom_angstrom": 1.9, "bonds": "O at 1.91, O at 1.93, O at 1.96, O at 2.04, O at 2.06 Å"}, {"atom": "O48", "spin": 0.21, "from_the_added_atom_angstrom": 3.9, "bonds": "Te at 1.96, Te at 2.05 Å"}], "unpaired_electrons_tried_in_either_method": [1], "starts": {"HSE06": 1, "r²SCAN": 23}, "largest_force_ev_per_angstrom": 0.024, "relaxed_positions_of_atoms_that_moved_over_0.15_angstrom": {"O4": [8.95, 9.48, 8.52], "O7": [4.75, 9.39, 8.45], "O12": [5.96, 7.62, 5.83], "O14": [4.63, 11.91, 9.46], "O16": [11.11, 7.74, 3.9], "O18": [5.71, 6.68, 0.84], "O19": [7.01, 4.86, 2.57], "O22": [8.02, 9.31, 6.15], "O25": [2.78, 8.28, 4.29], "O27": [-0.1, 3.26, 7.59], "O28": [4.95, 9.03, 2.72], "O30": [5.68, 5.48, 7.64], "O33": [3.55, 7.29, 7.58], "O34": [8.44, 7.59, 3.98], "O38": [5.34, 1.09, 0.85], "O39": [0.71, 7.66, 2.5], "O40": [2.51, 9.09, 0.91], "O42": [5.62, 3.66, 11.68], "O48": [10.77, 9.19, 6.57], "O49": [2.05, 9.69, 8.84], "O57": [4.81, 6.45, 3.75], "O58": [8.46, 6.26, 0.57], "O59": [10.46, 7.41, 8.74], "Te69": [6.78, 9.01, 4.79], "Te83": [9.29, 8.1, 7.22], "Te85": [7.18, 7.56, 0.1], "Te86": [10.62, 11.09, 5.83], "Te90": [4.95, 5.98, 5.84], "Te92": [3.65, 7.65, 2.8], "Te93": [8.27, 1.6, 8.77], "Te95": [11.3, 5.7, 8.74], "Te98": [7.51, 4.93, 7.71], "Te99": [5.23, 4.75, 1.9], "Te102": [4.99, 10.75, 1.6], "O103": [7.83, 7.06, 7.88]}}, {"charge": "−2", "unpaired_electrons": 0, "lowest_of_the_charges_tried_at_fermi_levels": "above 1.58 eV", "formation_energy_in_hse06_ev": 3.44, "formation_energy_in_r2scan_ev": 2.18, "correction_included_in_hse06_ev": 0.18, "bonds_of_the_added_O": "Te at 1.96, Te at 2.01 Å", "O_atoms_that_moved_over_1.2_angstrom_and_may_have_moved_the_defect": 1, "unpaired_electrons_tried_in_either_method": [0], "starts": {"HSE06": 2, "r²SCAN": 12}, "largest_force_ev_per_angstrom": 0.038, "relaxed_positions_of_atoms_that_moved_over_0.15_angstrom": {"O4": [9.0, 9.4, 8.45], "O7": [4.74, 9.43, 8.43], "O9": [8.95, 0.74, 2.73], "O12": [6.06, 7.58, 5.84], "O16": [11.07, 7.75, 3.93], "O18": [5.72, 6.65, 0.82], "O19": [7.01, 4.88, 2.58], "O22": [8.06, 9.32, 6.1], "O25": [2.74, 8.32, 4.27], "O27": [-0.12, 3.29, 7.64], "O28": [4.92, 9.05, 2.67], "O30": [5.67, 5.55, 7.65], "O33": [3.56, 7.33, 7.54], "O34": [8.4, 7.59, 3.92], "O35": [7.47, 4.97, 9.65], "O38": [5.34, 1.1, 0.82], "O40": [2.49, 9.1, 0.94], "O42": [5.63, 3.67, 11.69], "O48": [10.88, 9.29, 6.63], "O49": [2.05, 9.72, 8.83], "O52": [7.06, 1.17, 10.16], "O57": [4.8, 6.52, 3.76], "O58": [8.47, 6.23, 0.56], "O59": [10.55, 7.4, 8.79], "O64": [10.79, 11.65, 7.66], "Te69": [6.83, 9.0, 4.78], "Te70": [9.45, 10.81, 0.93], "Te83": [9.38, 7.97, 7.17], "Te85": [7.2, 7.52, 0.06], "Te86": [10.64, 11.05, 5.87], "Te90": [4.96, 6.0, 5.86], "Te92": [3.63, 7.67, 2.79], "Te93": [8.22, 1.65, 8.71], "Te95": [11.32, 5.68, 8.78], "Te98": [7.55, 5.14, 7.76], "Te99": [5.23, 4.76, 1.89], "Te102": [4.97, 10.77, 1.57], "O103": [7.87, 7.04, 8.11]}}]}